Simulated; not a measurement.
{"reaction": "SiCl3(NMe2) → SiCl2(NMe2) + Cl", "what": "Loss of Cl from trichloro(dimethylamino)silane as a radical, in the gas", "ligands": {"NMe2": "dimethylamido"}, "about": "Each species is calculated as one uncharged molecule in vacuum, in its lowest form found, whatever its form in a real solid, liquid or vapour. Molecules are chosen to fill series, and some have never been made.", "series": ["Loss of Cl from MCl3(NMe2) as a radical, in the gas", "Loss of X from Si(NMe2)X3 as a radical, in the gas", "Loss of Cl from SiCl3Z as a radical, in the gas", "Loss of Cl from SiClₙ(NMe2)₄₋ₙ as a radical, in the gas"], "method": {"program": "The DFT code, in Gaussian basis sets, with all electrons and scalar relativity (X2C).", "structures": "Shapes, conformers and spins were searched with the learned potential OrbMol-v2. The lowest few of each spin were then relaxed in PBE0-D3(BJ), which also gave the harmonic vibrations. That used x2c-TZVPPall on C and H, and the energies' basis on other atoms.", "energies": "Single points on those structures, each with a search for lower electronic states, in x2c-TZVPPall (quadruple zeta from K on) with added diffuse functions, and with no counterpoise correction. Open shells are unrestricted, and so is a singlet where that lowers it. Each species has the spin that is lowest in ωB97M-V, which is the main method. ωB97M(2) is a double hybrid.", "CCSD(T)": "On restricted Hartree–Fock orbitals, in x2c-TZVPPall, plus MP2's change on going to x2c-QZVPPall with added diffuse functions. Hf to Hg instead have cc-pwCVTZ-PP and cc-pwCVQZ-PP, with core potentials. The valence is correlated, with any shells just under it, and the rest is frozen. It isn't extrapolated to a complete basis.", "thermal_terms": "An ideal gas at 1 bar, of rigid rotors with PBE0-D3(BJ)'s unscaled harmonic vibrations. The entropy of modes under about 100 cm⁻¹ is damped by Grimme's formula. Only one conformer counts, so entropies and free energies of floppy molecules are rough. All the methods share these terms, and the spin–orbit shift.", "charges_and_bond_orders": "Intrinsic charges and spin populations come from the DFT code's own form of intrinsic atomic orbitals, and bond orders are Wiberg–Mayer indices in similar orbitals.", "spin_orbit_coupling": "Only degenerate radicals' first-order lowering is counted, from their PBE0 orbitals, or for a free atom from the DFT code's built-in PBE atom."}, "check_against_measurements": "On 36 measured main-group bond enthalpies (nearly all to H, halogens or alkyls, and none of them to Ga or In), ωB97M-V is off by a mean of 10 kJ/mol (3.1%), and passes the marks that were set beforehand. Its changes between like molecules are 18% off, and 40 of the 40 clear ones have the right sign. The other methods' mean errors are PBE0-D3(BJ) 4.7% on 39, r²SCAN-D4 5.4% on 39, ωB97M(2) 3.3%, CCSD(T) 3.3% on 38. Cases that the two ωB97M functionals were probably fitted to don't count for those.", "check_of_the_search": "Of 139 random reactions that were searched again, with 2.5 times the effort and other random starts, 0 of 263 species and 2 of 32 saddles came out over 4 kJ/mol lower. The largest fall in a barrier was 41 kJ/mol (13%). The reaction enthalpies moved by a mean of 0.1 kJ/mol (0.04%). That leaves out 1 whose repeat hadn't ended.", "products_less_reactants": {"enthalpy_at_298_K_kJ_per_mol": {"ωB97M-V": 468.8, "PBE0-D3(BJ)": 449.3, "r²SCAN-D4": 446.2, "ωB97M(2)": 464.5, "CCSD(T)": 458.1}, "agreement": "The 5 values agree on its sign. They span 23 kJ/mol, or 5% of ωB97M-V's.", "its_parts_kJ_per_mol": {"ωB97M-V electronic energy": 476.3, "spin–orbit shift": -3.7, "PBE0-D3(BJ) zero-point energy": -6.5, "heating to 298 K": 2.7}, "PBE0-D3(BJ)_entropy_at_298_K_J_per_mol_K": 142, "ωB97M-V_Gibbs_energy_at_1_bar_kJ_per_mol": {"298 K": 427, "500 K": 397, "700 K": 368}, "D3(BJ)_dispersion's_part_of_PBE0's_value_kJ_per_mol": 8.2}, "the_broken_bond_in_PBE0-D3(BJ)": {"ligand": "Cl", "distances_Å": {"Si–Cl": 2.049}, "bond_order": 0.85, "relaxed_force_constant_N_per_m": 271, "ligand's_intrinsic_charge_e": -0.33, "ligand's_Bader_charge_e": -0.77, "electronic_energy_to_part_the_unrelaxed_fragments_kJ_per_mol": 459, "their_relaxation_afterwards_kJ_per_mol": {"the rest": -3, "the ligand": 0}}, "ceilings_on_the_rate": {"method": "A rough ceiling, as no path was searched: the equilibrium constant, times the rate at which the two products would rejoin if every collision of hard spheres 5 Å across did so, and at most kT/h. A barrier to rejoining, a change of spin or the need to line up makes the real rate lower, perhaps by powers of ten. It's the forward rate alone, in the high-pressure limit, so a small molecule at a reactor's pressure can be far slower, and a surface far faster. The rates aren't checked against measurements, and an error of 10 kJ/mol changes one 8-fold at 300 °C. The methods share their entropies, whose error can be tenfold too, and isn't in the spread.", "200 °C": {"log10_of_the_rate_per_s": {"ωB97M-V": -34.4, "PBE0-D3(BJ)": -32.3, "r²SCAN-D4": -31.9, "ωB97M(2)": -34.0, "CCSD(T)": -33.3}, "spread_across_methods_in_powers_of_ten": 2.5, "in_ωB97M-V": {"set_by": "the products' parting", "ΔH_kJ_per_mol": 469, "log10_of_the_prefactor_of_exp(−ΔH/RT)_per_s": 17.3}}, "300 °C": {"log10_of_the_rate_per_s": {"ωB97M-V": -25.4, "PBE0-D3(BJ)": -23.6, "r²SCAN-D4": -23.4, "ωB97M(2)": -25.0, "CCSD(T)": -24.4}, "spread_across_methods_in_powers_of_ten": 2.1, "in_ωB97M-V": {"set_by": "the products' parting", "ΔH_kJ_per_mol": 469, "log10_of_the_prefactor_of_exp(−ΔH/RT)_per_s": 17.3}}, "400 °C": {"log10_of_the_rate_per_s": {"ωB97M-V": -19.1, "PBE0-D3(BJ)": -17.6, "r²SCAN-D4": -17.3, "ωB97M(2)": -18.8, "CCSD(T)": -18.3}, "spread_across_methods_in_powers_of_ten": 1.8, "in_ωB97M-V": {"set_by": "the products' parting", "ΔH_kJ_per_mol": 469, "log10_of_the_prefactor_of_exp(−ΔH/RT)_per_s": 17.3}}}, "species": [{"species": "SiCl3(NMe2)", "name": "trichloro(dimethylamino)silane", "formula": "C2H6Cl3NSi", "spin": "singlet", "starts_relaxed": {"by the learned potential": 16, "by DFT, until clearly higher": 1}, "in_PBE0-D3(BJ)": {"bonds_to_the_centre": [{"ligand": "Cl", "count": 2, "distances_Å": {"Si–Cl": 2.035}, "bond_order": 0.89, "relaxed_force_constant_N_per_m": 285, "ligand's_intrinsic_charge_e": -0.3}, {"ligand": "Cl", "count": 1, "distances_Å": {"Si–Cl": 2.049}, "bond_order": 0.85, "relaxed_force_constant_N_per_m": 271, "ligand's_intrinsic_charge_e": -0.33}, {"ligand": "NMe2", "count": 1, "distances_Å": {"Si–N": 1.685}, "bond_order": 0.88, "relaxed_force_constant_N_per_m": 467, "ligand's_intrinsic_charge_e": -0.3}], "angles_degrees": {"Cl–Si–Cl": [107, 109], "Cl–Si–N": [110, 114]}, "centre's_charge_e": {"intrinsic": 1.23, "Bader": 3.01}, "dipole_moment_D": 2.54, "highest_filled_level_eV": -7.22, "orbital_gap_eV": 6.89, "zero_point_energy_kJ_per_mol": 233.0, "entropy_at_298_K_J_per_mol_K": 413, "strongest_harmonic_infrared_bands_[cm⁻¹,km/mol]": [[584, 186], [620, 175], [1033, 157], [1219, 78], [3011, 127]], "atoms_Å": "Si 0.000 0.000 0.000; Cl 1.272 0.299 1.560; Cl -1.824 -0.553 0.712; Cl -0.247 1.817 -0.915; C 2.015 -1.265 -1.351; N 0.608 -1.201 -1.014; C -0.238 -1.892 -1.965; H 2.220 -0.800 -2.323; H 2.336 -2.310 -1.400; H 2.619 -0.764 -0.596; H -1.282 -1.851 -1.658; H -0.155 -1.460 -2.970; H 0.055 -2.945 -2.022"}}, {"species": "SiCl2(NMe2)", "name": "dichloro(dimethylamido)silicon", "formula": "C2H6Cl2NSi", "spin": "doublet", "⟨S²⟩_in_ωB97M-V": 0.753, "starts_relaxed": {"by the learned potential": 24, "by DFT, until clearly higher": 1}, "in_PBE0-D3(BJ)": {"bonds_to_the_centre": [{"ligand": "Cl", "count": 2, "distances_Å": {"Si–Cl": 2.069}, "bond_order": 0.92, "relaxed_force_constant_N_per_m": 239, "ligand's_intrinsic_charge_e": -0.31}, {"ligand": "NMe2", "count": 1, "distances_Å": {"Si–N": 1.709}, "bond_order": 0.99, "relaxed_force_constant_N_per_m": 408, "ligand's_intrinsic_charge_e": -0.25}], "angles_degrees": {"Cl–Si–Cl": [109], "Cl–Si–N": [108]}, "centre's_charge_e": {"intrinsic": 0.88, "Bader": 2.2}, "centre's_intrinsic_spin_population": 0.65, "dipole_moment_D": 2.95, "highest_filled_level_eV": -5.93, "orbital_gap_eV": 3.36, "zero_point_energy_kJ_per_mol": 226.5, "entropy_at_298_K_J_per_mol_K": 389, "strongest_harmonic_infrared_bands_[cm⁻¹,km/mol]": [[476, 56], [571, 160], [1020, 126], [1219, 56], [3013, 145]], "atoms_Å": "Si 0.000 0.000 0.000; Cl -0.898 1.839 -0.303; Cl -0.911 -0.944 1.600; C 2.440 1.276 -0.261; N 1.641 0.266 0.398; C 2.432 -0.719 1.103; H 3.136 0.833 -0.982; H 1.807 1.991 -0.784; H 3.027 1.825 0.483; H 3.128 -1.233 0.430; H 1.793 -1.463 1.576; H 3.018 -0.229 1.887"}}, {"species": "Cl", "name": "chlorine atom", "formula": "Cl", "smiles": "[Cl]", "spin": "doublet", "⟨S²⟩_in_ωB97M-V": 0.752}], "run_times": ["search over shapes, conformers and spins, with the learned potential OrbMol-v2, 2 runs (12 to 13 atoms): 40 to 49 s each on 4 vCPUs (AMD EPYC).", "PBE0-D3(BJ) relaxations and vibrations, in the DFT code (13 atoms): 127 s on 8 vCPUs (AMD EPYC).", "single points in four functionals, with PBE0's charges and bond orders, in the DFT code (13 atoms): 75 s on 8 vCPUs (AMD EPYC).", "PBE0-D3(BJ) relaxations and vibrations, in the DFT code, 2 runs (1 to 12 atoms): 5 to 184 s each on 4 vCPUs (AMD EPYC, Intel Xeon).", "single points in four functionals, with PBE0's charges and bond orders, in the DFT code, 2 runs (1 to 12 atoms): 7 to 70 s each on 4 vCPUs (AMD EPYC, Intel Xeon).", "CCSD(T) in a triple-zeta basis, and MP2 in a quadruple-zeta one, in the DFT code, 2 runs (12 to 13 atoms): 102 to 282 s each on 16 vCPUs (AMD EPYC).", "CCSD(T) in a triple-zeta basis, and MP2 in a quadruple-zeta one, in the DFT code (1 atoms): 4 s on 4 vCPUs (AMD EPYC).", "PBE0-D3(BJ) single points of the two unrelaxed fragments, in the DFT code (12 atoms): 8 s on 4 vCPUs (AMD EPYC)."]}